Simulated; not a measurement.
{"formula": "Cs2LiSrCl5", "space_group": "Cmc2_1", "property": "Bader charges", "method": {"name": "r²SCAN+rVV10, with Bader's analysis of the density", "program": "our DFT code", "known_error": "In our tests on over 100 crystals, our DFT code's and VASP's mean charges of an element differed by 0.01 e in the median, and by about 0.3 e at most, in perchlorates, where our DFT code's match a calculation with all the electrons."}, "notes": ["A Bader charge is not an oxidation state: in a salt it's usually smaller, and in an alloy it also counts how the atoms share the space.", "Our own script averages the atoms' charges, and gives any maximum of the density on a bond between two like atoms of a non-metal or metalloid to those atoms.", "The remaining notes are on the crystal's structure and ground state.", "The gap of a halide in r²SCAN+rVV10 is typically 25 to 35% too narrow, by our tests."], "structure": {"cell": {"a": 4.403, "b": 18.715, "c": 14.124}, "sites": [["Cs", "4a", 0, 0.1095, 0], ["Cs", "4a", 0, 0.1338, 0.3518], ["Li", "4a", 0, 0.4574, 0.2605], ["Sr", "4a", 0, 0.188, 0.6599], ["Cl", "4a", 0, 0.0341, 0.685], ["Cl", "4a", 0, 0.3005, 0.0276], ["Cl", "4a", 0, 0.3255, 0.2968], ["Cl", "4a", 0, 0.338, 0.6732], ["Cl", "4a", 0, 0.4932, 0.9071]], "relaxed_in": "r²SCAN+rVV10", "starting_structure": "a calculated one from the Alexandria database"}, "values": {"mean_charges_e": {"Cs": 0.86, "Li": 0.9, "Sr": 1.62, "Cl": -0.85}, "mean_basin_volumes_Å3": {"Cs": 37.7, "Li": 3.8, "Sr": 19.0, "Cl": 37.7}}, "ground_state": {"method": "r²SCAN+rVV10", "program": "our DFT code", "energy_above_hull_meV_per_atom": 38, "magnetic_order": "none"}, "run_times": {"this_property": ["Our DFT code, r²SCAN+rVV10 single point with Bader charges (18 atoms, 80 k-points): 31 s on 16 vCPUs (Intel Xeon)."]}}